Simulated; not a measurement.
{"formula": "C9H11N3O3S2", "space_group": "P-1", "property": "refractive index and optical absorption", "method": {"name": "r²SCAN+rVV10 by independent particles, moved to HSE06's gap, without excitons, local fields, phonons or spin–orbit coupling", "program": "dft", "known_error": "In our tests on three crystals of molecules or rare-gas atoms the refractive index was 6 to 9% too high, partly because their relaxed cells are denser than the measured ones."}, "notes": ["Local fields, which are strong in a molecule or a molecular ion, would lower the index most along its bonds, and can halve the birefringence, though they hardly changed a carbonate's.", "The onsets rest on HSE06's gap, which is too narrow in such crystals, and leave out excitons, which lower a real edge and so take back much of that error, or reverse it. In our two tests, that gap lay 0.3 and 0.4 eV above the measured edge of absorption.", "Coordinates of k are in the reciprocal axes of the conventional cell.", "The remaining notes are on the crystal's structure and ground state.", "In a crystal of molecules, the gap in r²SCAN+rVV10 was typically 35 to 45% narrower than by G₀W₀ in our tests."], "structure": {"cell": {"a": 8.317, "b": 8.3, "c": 8.957, "alpha": 87.09, "beta": 74.63, "gamma": 64.71}, "sites": [["C", "2i", 0.0063, 0.2663, 0.464], ["C", "2i", 0.0167, 0.6905, 0.2863], ["C", "2i", 0.1014, 0.666, 0.1267], ["C", "2i", 0.1607, 0.2775, 0.4845], ["C", "2i", 0.2717, 0.6668, 0.0752], ["C", "2i", 0.2757, 0.7181, 0.3369], ["C", "2i", 0.3589, 0.6926, 0.1812], ["C", "2i", 0.3685, 1.0077, 0.8575], ["C", "2i", 0.4622, 0.0371, 0.2783], ["H", "2i", 0.0306, 0.6484, 0.048], ["H", "2i", 0.2453, 0.4696, 0.6834], ["H", "2i", 0.264, 0.9792, 0.8274], ["H", "2i", 0.3063, 0.1498, 0.8929], ["H", "2i", 0.3387, 0.6486, 0.952], ["H", "2i", 0.3546, 0.6124, 0.6513], ["H", "2i", 0.3339, 0.7424, 0.4233], ["H", "2i", 0.3536, 0.0173, 0.2469], ["H", "2i", 0.4043, 0.9344, 0.9574], ["H", "2i", 0.4934, 0.693, 0.1403], ["H", "2i", 0.493, 0.9628, 0.3793], ["O", "2i", 0.0762, 0.9164, 0.7044], ["O", "2i", 0.0979, 0.2599, 0.1749], ["O", "2i", 0.4754, 0.2974, 0.433], ["N", "2i", 0.1076, 0.7145, 0.3876], ["N", "2i", 0.147, 0.3046, 0.6351], ["N", "2i", 0.2409, 0.5915, 0.7073], ["S", "2i", 0.048, 0.757, 0.7059], ["S", "2i", 0.3593, 0.2729, 0.3405]], "relaxed_in": "r²SCAN+rVV10", "starting_structure": "a measured one from the Crystallography Open Database"}, "values": {"refractive_index_at_long_wavelengths": 1.81, "electronic_permittivity": 3.27, "refractive_index_at_589_nm": 1.86, "refractive_index_at_589_nm_by_polarisation": {"at 31° from b": 1.61, "at 35° from c": 1.91, "at 47° from a": 2.04}, "birefringence_at_long_wavelengths": 0.361, "birefringence_at_589_nm": 0.422, "abbe_number": 21, "onset_of_direct_absorption_at_1_per_μm_eV": 4.21, "onset_above_band_gap_eV": 0.07, "onset_of_direct_absorption_at_10_per_μm_eV": 4.23, "direct_absorption_at_589_nm_per_μm": 0, "efficiency_of_an_ideal_solar_cell_0.5_μm_thick_by_direct_absorption_percent": 0.0}, "ground_state": {"method": "r²SCAN+rVV10", "program": "dft", "energy_above_hull_meV_per_atom": 263, "magnetic_order": "none"}, "notes_on_the_results": {"notes": ["Every transition is moved up by 0.77 eV, which makes the least direct gap 4.21 eV, as in HSE06. The band gap in HSE06 is 4.15 eV, and without phonons nothing is absorbed between the two.", "The transition across r²SCAN+rVV10's least direct gap, at the zone-boundary point k = (0, 0, 0.5), is weak: its Kane energy 2|p|²/m is 0.82 eV, as a mean over polarisations. The first transition at that point whose mean Kane energy is 1 eV or more lies 0.56 eV higher. But absorption is strong just above that gap, so the transition across the least direct gap doesn't describe the edge.", "Some polarisation reaches 1 per μm at 4.21 eV, and at 4.63 eV all of them do, a spread of 0.42 eV. The first polarisation lies at 15° from a and the last nearly perpendicular to the ac plane, 88° apart.", "Up to 11 eV, the mean ε₂, smoothed by 0.1 eV, has peaks of 3.7 at 4.8 eV, 3.3 at 5.9 eV and 0.84 at 7.1 eV.", "The remaining notes are on the crystal's structure and ground state.", "Its volume ends 6% smaller than in the measured structure from which it began. The calculation leaves out thermal and zero-point expansion."]}, "run_times": {"this_property": ["HSE06 single point with band energies (56 atoms, 12 k-points, bands at 6 k-points): 26 s on 16 vCPUs (Intel Xeon).", "r²SCAN+rVV10 single point with independent-particle optics (56 atoms, 48 k-points, 225 bands, k·p interpolation between the k-points): 2.0 min on 16 vCPUs (Intel Xeon).", "r²SCAN+rVV10 single point with independent-particle optics (56 atoms, 48 k-points, 1 k-point for the optics, 78 empty bands): 49 s on 16 vCPUs (Intel Xeon).", "Together these used 52 vCPU-minutes."]}}